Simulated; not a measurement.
{"material": "amorphous Al₇₄Si₂₆ oxide", "nominal_atomic_percent": {"Al": 28.14, "O": 61.98, "Si": 9.89}, "how_its_cells_were_made": "The learned potential PET-MAD-S 1.6 cooled 6 melts of about 100 atoms (starting temperature 3900 to 4200 K) at 85 to 93 K/ps, with its pressure corrected to DFT's, to 45% of their starting temperature, and then to 300 K in a few ps. VASP, in r²SCAN+rVV10 without spin, then relaxed each glass's atoms and volume at 0 K. Springs kept the hot anions from pairing. So fast a quench leaves more disorder than a real glass has, and the composition may really crystallise or unmix.", "cell": "Number 5 of 6. One cell's values scatter about the glass's.", "atoms_in_the_cell": {"Al": 28, "O": 60, "Si": 9}, "structure": {"method": "A learned potential's quench, last relaxed in r²SCAN+rVV10 by our DFT code.", "cubic_cell_side_angstrom": 10.525, "positions_angstrom": {"Al": [[9.92, 6.56, 10.43], [1.81, 9.91, 2.89], [9.04, 2.01, 9.2], [8.07, 9.61, 3.18], [8.1, 9.56, 9.81], [0.76, 5.64, 1.95], [3.64, 0.37, 7.0], [6.73, 4.36, 9.02], [8.36, 1.53, 1.73], [6.0, 7.34, 3.8], [0.6, 1.08, 0.31], [9.01, 4.09, 0.71], [10.07, 8.85, 1.31], [9.87, 3.9, 3.53], [2.72, 4.44, 3.3], [4.38, 2.0, 9.03], [5.29, 8.84, 6.61], [5.43, 7.27, 9.61], [8.34, 8.85, 6.49], [3.78, 5.68, 6.09], [8.7, 1.03, 5.13], [10.35, 8.3, 8.36], [4.07, 4.94, 9.07], [9.08, 5.85, 7.27], [6.85, 0.75, 7.52], [5.76, 8.88, 1.23], [2.89, 3.26, 6.37], [1.04, 1.24, 7.55]], "O": [[3.65, 3.43, 2.29], [10.41, 8.51, 6.51], [9.59, 2.84, 4.93], [8.77, 3.35, 2.29], [8.99, 8.14, 2.61], [8.13, 7.05, 6.35], [3.06, 4.18, 10.25], [4.66, 7.49, 0.99], [3.75, 1.88, 5.67], [8.39, 9.64, 4.93], [2.83, 1.68, 8.13], [4.93, 10.34, 1.14], [9.56, 2.82, 7.74], [8.11, 3.62, 9.8], [0.23, 0.91, 9.09], [8.45, 10.14, 1.13], [1.02, 4.08, 3.01], [7.44, 5.23, 7.66], [2.52, 5.91, 2.2], [8.43, 6.02, 0.94], [0.43, 7.24, 1.24], [6.74, 1.86, 1.25], [7.78, 0.77, 9.08], [2.74, 8.56, 2.4], [0.04, 4.89, 0.44], [9.59, 8.42, 10.21], [1.19, 2.76, 6.51], [5.97, 7.69, 5.48], [3.69, 6.83, 9.06], [8.53, 0.84, 3.33], [5.49, 5.39, 6.06], [9.57, 1.98, 0.44], [7.5, 1.62, 6.21], [3.31, 4.58, 7.46], [10.14, 4.95, 6.25], [4.41, 6.78, 3.5], [10.18, 0.59, 6.16], [9.79, 5.69, 3.16], [3.0, 4.5, 5.0], [5.15, 0.88, 7.97], [6.6, 8.56, 10.22], [3.02, 7.18, 6.52], [1.88, 10.41, 6.61], [5.27, 3.45, 8.71], [4.35, 2.02, 0.35], [0.75, 9.51, 4.2], [5.19, 1.32, 3.27], [9.91, 6.52, 8.64], [7.24, 6.24, 3.36], [2.76, 0.66, 3.54], [6.77, 9.63, 6.97], [5.71, 5.55, 9.81], [3.92, 9.18, 7.79], [1.82, 2.12, 0.81], [1.54, 8.32, 8.65], [5.87, 7.39, 7.85], [4.47, 10.13, 5.45], [8.81, 9.14, 8.18], [6.46, 8.82, 2.86], [0.69, 10.21, 1.47]], "Si": [[0.57, 9.78, 5.76], [4.09, 0.86, 4.39], [8.54, 6.54, 2.53], [5.31, 1.28, 1.62], [10.18, 3.36, 6.38], [3.1, 3.04, 0.84], [3.54, 7.22, 2.21], [6.54, 6.45, 6.67], [2.92, 7.86, 8.0]]}}, "density": {"method": "The volume that VASP's r²SCAN+rVV10 gave after the learned potential's quench.", "known_error": "It was 4% from the measured density (root mean square) in 45 oxide glasses and dense films.", "g_per_cm3": 2.8}, "thermal_conductivity": {"method": "Calculated by the harmonic theory of Allen and Feldman, in r²SCAN+rVV10 without spin, by our plane-wave PAW DFT code. That relaxed the cell's atoms again at its volume, to 0.003 eV/Å, and found its force constants by perturbation theory, at 500 eV and Γ. They were interpolated to 4×4×4 wavevectors, with the long-ranged forces of the Born charges. A mode's diffusivity sums its couplings to the others by the heat flux, and we gave that sum's delta function a Gaussian's standard deviation of 1.6 meV, which is four spacings of the lower half of the modes. The modes have Bose–Einstein statistics, and the structure is frozen at every temperature. Anharmonicity, the long free paths of sound waves, any electrons' heat and a film's interfaces are left out.", "known_error": "It usually reads low, and it failed its check on films. For about 55 bulk oxide glasses at room temperature, it gave a median 0.8 of the measured value, and 0.65 to 1.1 for eight in ten. About a quarter of those were measured as diffusivities, which we multiplied by our own heat capacities. For 19 oxide and nitride films the median was 0.8 too, but that range was 0.5 to 1.6, and it predicted the changes between one laboratory's films no better than assuming none. In–Zn and In–Ga–Zn oxides read 0.45 to 0.75, and no oxide of Hf or Zr could be checked. Other temperatures are nearly unchecked, and the cold values can be much lower still, as Si₃N₄'s was at 100 K.", "at_300_k_w_per_m_k": 1.17, "along_x_y_and_z_at_300_k_w_per_m_k": [1.17, 1.14, 1.19], "by_temperature_w_per_m_k": {"100 K": 0.478, "150 K": 0.727, "200 K": 0.918, "250 K": 1.06, "300 K": 1.17, "400 K": 1.31, "500 K": 1.39, "600 K": 1.44}}, "dielectric_response": {"method": "Perturbation theory in r²SCAN+rVV10 by our DFT code, on a shifted 2×2×2 mesh, with the ions' part from the harmonic modes at Γ. One soft mode can dominate that part in a cell.", "known_error": "These weren't themselves checked against measurements. In 356 oxide cells both constants were a median 2% above those of a method in VASP, whose static constant erred by about 25% against measured oxides. That one was 1.6 to 1.8 times too high for five of nine films with much La or Zr, and only 0.4 to 0.6 of the four highest measured constants, those of Nb₂O₅, SrTa₂O₆, LaLuO₃ and a bismuth borate.", "electronic_dielectric_constant": 2.55, "static_dielectric_constant": 7.55, "mean_born_charges_e": {"Al": 2.73, "O": -1.74, "Si": 3.14}}, "run_times": ["r²SCAN+rVV10 relaxation, perturbation theory with a field and Allen–Feldman sums in our DFT code (97 atoms): 356 s on 16 vCPUs (AMD EPYC)."]}